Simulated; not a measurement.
{"formula": "Sr4OF6", "space_group": "P4_2/nmc", "property": "elastic stiffness", "method": {"name": "r²SCAN, from the stresses under strains of about 1% with the atoms relaxed, at 0 K", "program": "dft", "known_error": "In our tests of r²SCAN on semiconductors and insulators without moments, the bulk modulus was typically 6% from the measured one (167 crystals), and the shear modulus 4%, mostly too high (57)."}, "notes": ["The constants are the independent ones, in Voigt's notation, with x along a and y in the plane of a and b.", "The first three moduli are a polycrystal's, as Hill's means of Reuss's and Voigt's bounds, and they give the sound speeds and the Debye temperature. The hydrostatic bulk modulus is a single crystal's, in the limit of zero pressure. The minimum conductivity is Cahill's estimate of what vibrations alone would carry in the same solid fully disordered, at high temperature, and isn't the crystal's.", "An elastically stable crystal can still have unstable vibrations.", "The remaining notes are on the crystal's structure and ground state.", "The gap of a halide in r²SCAN is typically 25 to 35% too narrow, by our tests."], "values": {"bulk_modulus_GPa": 70.1, "shear_modulus_GPa": 30.1, "young_modulus_GPa": 79.0, "poisson_ratio": 0.31, "elastically_stable": true, "elastic_constants_GPa": {"C11": 109, "C12": 48.6, "C13": 52.5, "C33": 107, "C44": 32.6, "C66": 28.8}, "density_g_per_cm3": 4.13, "hydrostatic_bulk_modulus_GPa": 70.1, "bulk_modulus_bounds_GPa": [70.1, 70.1], "shear_modulus_bounds_GPa": [30.0, 30.2], "universal_anisotropy_index": 0.02, "bulk_over_shear_modulus": 2.33, "young_moduli_along_x_y_z_GPa": [76.5, 76.5, 72.1], "linear_compressibilities_along_x_y_z_per_TPa": [4.83, 4.83, 4.6], "longitudinal_sound_speed_km_per_s": 5.17, "transverse_sound_speed_km_per_s": 2.7, "mean_sound_speed_km_per_s": 3.02, "debye_temperature_K": 346, "minimum_lattice_thermal_conductivity_W_per_m_K": 0.87}, "structure": {"origin_choice": 2, "cell": {"a": 8.14, "c": 5.828}, "sites": [["Sr", "8g", 0.25, 0.0051, 0.046], ["O", "2a", 0.75, 0.25, 0.75], ["F", "4d", 0.25, 0.25, 0.2927], ["F", "8f", 0.5306, 0.4694, 0.25]], "relaxed_in": "r²SCAN", "starting_structure": "a calculated one from the Open Quantum Materials Database"}, "ground_state": {"method": "r²SCAN", "program": "dft", "energy_above_hull_meV_per_atom": 36, "magnetic_order": "none"}, "run_times": {"this_property": ["r²SCAN relaxation in a fixed cell for the elastic constants, 5 runs (22 atoms, 48 k-points): from 7 s (1 step) to 19 s (4 steps) on 16 vCPUs (AMD EPYC), summing to 66 s."]}}